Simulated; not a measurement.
{"formula": "C20H30Br2Th", "space_group": "Fmm2", "property": "band gap under pressure", "method": {"name": "r²SCAN+rVV10, from cells of slightly less and more volume with the shape and atoms relaxed, at 0 K", "program": "dft", "known_error": "In our tests of r²SCAN on nine mostly stiff crystals without moments, the gap's dE/d ln V was on average 1.0 eV from the measured one and its dE/dP 7 meV per GPa, though a soft crystal's error per GPa can be many times that."}, "notes": ["Its molecules, chains or layers are only weakly bound to one another, so the modulus, and any slope per GPa, is rough.", "The slopes leave out spin–orbit coupling, which can change them.", "The remaining notes are on the crystal's structure and ground state.", "In a crystal of molecules, the gap in r²SCAN+rVV10 was typically 35 to 45% narrower than by G₀W₀ in our tests."], "caution": "Some of these results are doubtful; see the notes after them.", "structure": {"cell": {"a": 14.859, "b": 17.413, "c": 8.083}, "sites": [["Th", "4a", 0, 0, -0.0017], ["C", "8c", 0, 0.1585, 0.0257], ["C", "8c", 0, 0.1895, 0.1984], ["C", "16e", 0.0479, 0.1136, 0.7725], ["C", "16e", 0.0773, 0.1418, 0.9285], ["C", "16e", 0.1076, 0.1001, 0.6268], ["C", "16e", 0.1727, 0.1609, 0.9692], ["H", "8c", 0, 0.2523, 0.1991], ["H", "16e", 0.0593, 0.1707, 0.2673], ["H", "16e", 0.0743, 0.0673, 0.5296], ["H", "16e", 0.1275, 0.1553, 0.5724], ["H", "16e", 0.1698, 0.0702, 0.6588], ["H", "16e", 0.1836, 0.1669, 0.1021], ["H", "16e", 0.1905, 0.2157, 0.9108], ["H", "16e", 0.22, 0.1178, 0.9234], ["Br", "8d", 0.1463, 0, 0.2214]], "relaxed_in": "r²SCAN+rVV10", "starting_structure": "a measured one from the Crystallography Open Database"}, "values": {"gap_slope_with_pressure_meV_per_GPa": 2.5, "gap_slope_with_log_volume_eV": -0.03, "least_direct_gap_slope_with_log_volume_eV": -0.09, "hydrostatic_bulk_modulus_GPa": 11.2}, "ground_state": {"method": "r²SCAN+rVV10", "program": "dft", "energy_above_hull_meV_per_atom": 60, "band_gap_eV": 3.05, "band_gap_with_spin_orbit_eV": 3.01, "magnetic_order": "none"}, "notes_on_the_results": {"notes": ["With 2% less and more volume (steps of 0.02 in ln V), and the shape and atoms relaxed, the pressure changes by +0.25 and −0.20 GPa, which is a bulk modulus of 11.2 GPa. Each 1% of volume changes a by 0.24%, b by 0.32% and c by 0.44%.", "The r²SCAN+rVV10 gap changes by +1 meV when squeezed and by 0 meV when stretched, so dE/d ln V is −0.03 eV and dE/dP is 2.5 meV per GPa.", "The least direct gap changes by +2 meV when squeezed and by −1 meV when stretched, so its dE/d ln V is −0.09 eV and its dE/dP is 7.9 meV per GPa.", "Its elastic constants didn't settle whether the structure is mechanically stable, and these results are for it with its symmetry kept.", "A slope of under 1 eV in the volume is within the method's error, so even its sign is unsure."]}, "run_times": {"this_property": ["r²SCAN+rVV10 relaxation in a fixed cell, 6 runs (53 atoms, 96 k-points): from 19 s (1 step) to 88 s (7 steps) on 16 vCPUs, summing to 5.0 min.", "r²SCAN+rVV10 single point with band energies, 3 runs (53 atoms, 3×3×3 k-mesh): from 10 s (bands at 14 k-points) to 28 s (bands at 37 k-points) on 16 vCPUs (Intel Xeon), summing to 52 s.", "Together these used 93 vCPU-minutes."]}}